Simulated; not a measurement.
{"formula": "FeIr2", "space_group": "I4/mmm", "property": "Mössbauer parameters", "of": {"nucleus": "193Ir"}, "method": {"name": "r²SCAN", "program": "dft", "known_error": "These runs use the DFT code's usual PAW data, as the ground state did."}, "notes": ["The hyperfine field rests on the calculated magnetic order, leaves out its orbital and dipolar parts, which can be as large, and isn't given as a value. It has hardly been tested at this nucleus, and may be several times off.", "Spin–orbit coupling is left out, which can move the gradients at and beside Ir. In our tests it moved some heavy elements' by next to nothing, and Bi's in Bi₂Se₃ by over half.", "The gradients are those of the magnetic state, whose order, uneven filling of the orbitals or slight distortion can give a site a gradient or an asymmetry that the structure's symmetry forbids.", "The line was fitted to shifts from −2.26 to +0.26 mm/s, so one outside that range may be further off.", "The remaining notes are on the crystal's structure and ground state.", "r²SCAN puts the magnetic metals Cr, Fe and Co too low in energy beside many of their compounds, so one that has been made can seem unstable, most of all where that element is among its competing phases.", "r²SCAN can give a metal moments that are too large, or that the real one lacks, and can choose the wrong order."], "values": {"sites": {"Ir": {"isomer_shift_mm_per_s": 0.3, "quadrupole_splitting_mm_per_s": 0.61, "Vzz_1e21_V_per_m2": 3.91, "asymmetry": 0.3, "Vzz_axis": "along c", "contact_hyperfine_field_T": null}}}, "structure": {"cell": {"a": 2.722, "c": 10.957}, "sites": [["Fe", "2a", 0, 0, 0], ["Ir", "4e", 0, 0, 0.3379]], "relaxed_in": "r²SCAN", "starting_structure": "a calculated one from the Alexandria database"}, "ground_state": {"method": "r²SCAN", "program": "dft", "energy_above_hull_meV_per_atom": 70, "magnetic_order": "antiferromagnetic"}, "notes_on_the_results": {"notes": ["The parameters are for atoms at rest. Velocities are for the γ ray of 73 keV. The splitting has the sign of eQVzz, for the ground level's tabulated quadrupole moment Q of +751 mb (Stone, IAEA, INDC(NDS)-0833, 2021).", "At Ir the calculation gives a contact hyperfine field of size 10.5 T.", "By Löwdin's projections in the DFT code, Ir's d orbitals hold 7.97 electrons, and dxy + dx²−y² − (dxz + dyz)/2 − dz² is −0.06, with z along the axis of Vzz. These counts move charge from anions to cations, so they compare only between sites with like neighbours, and to about 0.03 electron. A positive imbalance makes Vzz more positive, but uneven p orbitals, which aren't counted, often outweigh it.", "The isomer shift is against Ir metal, from the density at the nucleus by a straight line that is fitted to the measured shifts of 7 sites. So few sites make the known error itself unsure, and five of them are complex ions, which we calculated in salts of our own choice.", "The remaining notes are on the crystal's structure and ground state.", "Another structure of this formula, one from Alexandria in space group C2/m, lies 20 meV per atom below the crystal."]}, "run_times": {"this_property": ["r²SCAN single point with electric field gradients (6 atoms, 4,992 k-points, spin-polarised): 62 s on 16 vCPUs (Intel Xeon).", "r²SCAN single point with electric field gradients on a coarser k-mesh as a check (6 atoms, 2,304 k-points, spin-polarised): 84 s on 4 vCPUs (Intel Xeon).", "r²SCAN single point (6 atoms, 1,050 k-points, spin-polarised): 35 s on 4 vCPUs (AMD EPYC).", "Together these used 24 vCPU-minutes."]}}